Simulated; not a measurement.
{"formula": "Bi2CuIrO8", "space_group": "Cmmm", "property": "relaxed structure and formation energy", "method": {"name": "r²SCAN", "program": "dft", "known_error": "On oxides and halides in our tests, it missed measured formation enthalpies by 0.07 eV per atom and volumes by 1% on average. Its competing phases and elements may have used any of our builds. Put on one zero, their energies agreed within 0.13 meV per atom in nine of ten, but about one magnetic run in fifty ended in another state."}, "notes": ["The values with spin–orbit coupling rest on a further run, with no atom moved and the spins started along c. All the others leave it out. In our tests on four compounds of Pb, formation energies lay 0.12 eV per atom below measured enthalpies on average without the coupling, and 0.03 below with it.", "The hull is built from a list of measured and predicted phases of these elements, in the same method. Most of those were relaxed by a learned potential and then loosely by DFT, which in a few left the potential's cell as it was.", "In our tests the cohesive energies of 22 transition metals missed by 0.4 eV per atom on average, and a compound carries its elements' errors in proportion.", "Without spin–orbit coupling, which lowers free atoms of Tl, Pb, Bi and Po, the cohesive energy is too high.", "The states at the Fermi level are averaged over about 0.1 eV.", "A label such as O1 counts that element's sites, in the structure's order.", "Our list of phases has no other structure of this formula, so none was compared.", "r²SCAN binds monovalent Cu in oxides too weakly against divalent Cu and the metal, by about 0.1 eV for each Cu atom in our test against measurement. So it makes Cu₂O unstable against CuO and Cu, though the real one is stable.", "Without a U, r²SCAN can turn an insulating oxide or halide with moments into a metal.", "The magnetic orders were compared without spin–orbit coupling, which is strong on Ir, and can change which is lowest.", "r²SCAN can give a metal moments that are too large, or that the real one lacks, and can choose the wrong order."], "structure": {"cell": {"a": 6.575, "b": 6.682, "c": 6.776}, "sites": [["Bi", "4k", 0, 0, 0.2446], ["Cu", "2b", 0.5, 0, 0], ["Ir", "2c", 0.5, 0, 0.5], ["O", "4g", 0.2094, 0, 0], ["O", "4h", 0.2094, 0, 0.5], ["O", "8n", 0, 0.3199, 0.2672]], "relaxed_in": "r²SCAN", "before_relaxation": {"source": "a calculated one from the Alexandria database", "space_group": "P-1", "cell": {"a": 4.79, "b": 4.81, "c": 6.876, "alpha": 89.16, "beta": 88.99, "gamma": 87.89}, "sites": [["Bi", "2i", 0.4956, 0.4936, 0.7553], ["Cu", "1a", 0, 0, 0], ["Ir", "1b", 0, 0, 0.5], ["O", "2i", 0.1802, 0.1608, 0.7291], ["O", "2i", 0.1978, 0.171, 0.2781], ["O", "2i", 0.2727, 0.6963, 0.501], ["O", "2i", 0.2771, 0.7097, 0.9999]]}}, "values": {"formation_energy_eV_per_atom": -0.847, "energy_above_hull_meV_per_atom": 90, "cohesive_energy_eV_per_atom": 4.04, "band_gap_eV": 0.0, "states_at_fermi_level_per_eV_per_atom": 0.18, "unenhanced_sommerfeld_coefficient_mJ_per_K2_per_mol_of_atoms": 0.43, "density_g_per_cm3": 8.94, "volume_Å3_per_atom": 12.4, "magnetic_order": "ferromagnetic", "kind_of_order_is_decided_in_this_method": true, "net_moment_μB_per_formula_unit": 2.13, "formation_energy_with_spin_orbit_eV_per_atom": -0.777, "band_gap_with_spin_orbit_eV": 0.0, "states_at_fermi_level_with_spin_orbit_per_eV_per_atom": 0.19, "dimensions_of_bonding": 3, "is_polar": false, "nearest_neighbours_Å": {"Cu–O": 1.91, "Ir–O": 1.91, "Bi–O": 2.14}, "neighbours": {"Bi": "6 O (2 at 2.14, 2 at 2.16 and 2 at 2.21 Å) [BiO₆ octahedron, angles 77 to 102°]", "Cu": "6 O (2 at 1.91 and 4 at 2.17 Å, the nearest two 180° apart)", "Ir": "6 O (2 at 1.91 and 4 at 1.98 Å) [IrO₆ octahedron, angles 75 to 105°]", "O1": "1 Cu at 1.91 Å and 2 Bi at 2.16 Å", "O2": "1 Ir at 1.91 Å and 2 Bi at 2.21 Å", "O3": "1 Ir at 1.98 Å, 1 Bi at 2.14 Å and 1 Cu at 2.17 Å"}, "shortest_distances_of_other_pairs_Å": {"Bi–Bi": 3.32, "Cu–Ir": 3.39, "Bi–Cu": 3.68, "Bi–Ir": 3.72}, "lowest_mixture_of_other_formulas": [{"formula": "Bi3IrO7", "space_group": "P-1", "share_of_atoms": 0.494, "formation_energy_eV_per_atom": -1.172, "structure_is_by_analogy": true}, {"formula": "BiCu2O4", "space_group": "I4_1/a", "share_of_atoms": 0.224, "formation_energy_eV_per_atom": -0.937, "structure_is_from": "our own calculations"}, {"formula": "CuIr2O6", "space_group": "P4_2/mnm", "share_of_atoms": 0.173, "formation_energy_eV_per_atom": -0.84, "structure_is_by_analogy": true}, {"formula": "O2", "space_group": "C2/m", "share_of_atoms": 0.109, "formation_energy_eV_per_atom": -0.028, "structure_is_from": "the Materials Project"}], "energy_above_that_mixture_meV_per_atom": 90}, "notes_on_the_results": {"notes": ["DFT reaches this structure both by itself and after a learned potential has taken the relaxation's first steps. No distortion of lower symmetry was looked for, except any that an order of spins or orbitals brings, so the crystal may be unstable against one.", "The crystal's relaxation began in space group P-1 with 12 atoms in the primitive cell, and ended within 0.03 Å of the higher symmetry of space group Cmmm.", "Through its 6 O, Bi shares edges with 2 Bi, and corners with 4 Cu and 4 Ir. Through its 6 O, Cu shares edges with 2 Ir, and corners with 8 Bi. Through its 6 O, Ir shares edges with 2 Cu, and corners with 8 Bi.", "The formation energy is relative to rhombohedral Bi, fcc Cu, fcc Ir and O₂ molecules."]}, "run_times": {"relaxation_and_ground_state": ["The learned potential PET-MAD, first guess at the structure, which DFT may not use (12 atoms): 14 s on 4 vCPUs (Intel Xeon).", "r²SCAN single point, 3 runs (12 atoms): from 10 s (192 k-points, light settings) to 16 s (60 k-points, spin-polarised) on 4 vCPUs (AMD EPYC), summing to 42 s.", "r²SCAN single point, 17 runs (spin-polarised): from 7 s (12 atoms, 192 k-points, light settings) to 80 s (48 atoms, 192 k-points) on 16 vCPUs (AMD EPYC), summing to 5.9 min.", "r²SCAN relaxation, 7 runs: from 18 s (12 atoms, 96 k-points, spin-polarised, 6 steps) to 1.8 min (48 atoms, 64 k-points, spin-polarised, 8 steps) on 16 vCPUs (AMD EPYC), summing to 5.5 min.", "r²SCAN single point with band energies (12 atoms, 768 k-points, bands at 392 k-points, spin-polarised): 30 s on 16 vCPUs (AMD EPYC).", "r²SCAN single point with density of states (12 atoms, 108 k-points, 864-point k-mesh for the density of states, spin-polarised): 14 s on 16 vCPUs (AMD EPYC).", "r²SCAN+SOC single point with density of states (12 atoms, 108 k-points, 864-point k-mesh for the density of states): 40 s on 16 vCPUs (AMD EPYC).", "Together these used 3.5 vCPU-hours."]}}